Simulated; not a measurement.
{"formula": "ScAsO3", "space_group": "R3m", "property": "lattice thermal conductivity", "of": {"temperature_K": 300}, "method": {"name": "the phonons' Boltzmann equation with three-phonon, four-phonon and isotope scattering, and wave-like tunnelling between branches, on forces from r²SCAN", "program": "Our DFT code, phono3py 4.13 and FourPhonon 1.3, with our own scripts for the force constants", "known_error": "In our test of r²SCAN near 300 K on 44 crystals that are bonded in three dimensions, it lay typically 13% above single crystals' measured values and 50% above polycrystals', and one in ten was off by a factor of 2."}, "notes": ["The conductivity is a mean over directions, for the perfect lattice as it is at 0 K, whether or not that survives to this temperature.", "The force constants were fitted to the forces in 166 randomly displaced supercells, with Born charges found by perturbation theory in our DFT code with r²SCAN.", "The strongest bonds set the cubic forces' share, which says little of a loosely held atom.", "The carriers' medians are weighted by the heat that each mode carries, and that of the free path needn't be the product of the other two. These medians follow whichever modes still carry the heat, so more scattering can raise them.", "Branches are counted from the lowest at each wavevector.", "The phonons' mesh has 2,541 wavevectors, and a listed mode's share of the heat is that of all its equivalent wavevectors together. The modes nearest Γ also stand for the longer waves that the mesh misses, so their shares, and those of the lowest frequencies, depend on the mesh.", "Tunnelling between branches is in the conductivity, and is left out of the shares of the heat and of the medians.", "The grains' walls are taken to scatter every phonon. The values by axis within one grain include tunnelling.", "The crystal is taken as perfectly ordered, and any mixing of its elements on one kind of site, as in a solid solution, would usually lower the conductivity, and greatly if their masses differ widely.", "Wavevectors q are in the reciprocal axes of the conventional cell.", "The remaining notes are on the crystal's structure and ground state.", "The gap in r²SCAN is typically 20 to 30% too narrow, by our tests."], "structure": {"cell": {"a": 5.748, "c": 7.619}, "sites": [["Sc", "3a", 0, 0, 0], ["As", "3a", 0, 0, 0.3626], ["O", "9b", 0.1857, 0.8143, 0.8915]], "relaxed_in": "r²SCAN", "starting_structure": "a calculated one, made by putting other elements into a structure from the Materials Project or the Crystallography Open Database and relaxing it with the learned potential PET-OMat"}, "values": {"conductivity_W_per_m_K": 12, "conductivity_by_axis_W_per_m_K": {"a": 14, "b": 14, "c": 9.7}, "isotopically_pure_conductivity_W_per_m_K": 12, "conductivity_in_100_nm_grains_W_per_m_K": 6.2, "conductivity_by_axis_within_one_100_nm_grain_W_per_m_K": {"a": 7.2, "b": 7.2, "c": 4.2}, "frequency_below_which_heat_is_carried_in_100_nm_grains_cm-1": {"50%": 81, "90%": 144}, "percent_of_heat_by_the_lowest_three_branches_in_100_nm_grains": 90, "lattice_thermal_diffusivity_mm2_per_s": 5.6, "isochoric_heat_capacity_MJ_per_m3_K": 2.18, "heat_carriers": {"median_free_path_nm": 91, "median_speed_km_per_s": 2.9, "median_lifetime_ps": 31, "percent_of_heat_capacity_that_carries_half_the_heat": 0.75}, "frequency_below_which_heat_is_carried_cm-1": {"50%": 52, "90%": 120}, "percent_of_heat_by_frequency_cm-1": {"0 to 20": 5, "20 to 40": 23, "40 to 60": 27, "60 to 80": 14, "80 to 100": 12, "100 to 120": 8, "120 to 140": 5, "140 to 160": 1, "over 160": 4}, "percent_of_heat_by_branch": {"1": 24, "2": 38, "3": 33, "4": 2, "5": 0, "6": 1, "7 to 15": 3}, "modes_that_carry_the_most_heat": [{"branch": 3, "at": "q = (1/11, 0, 0)", "equivalent_wavevectors": 6, "frequency_cm-1": 42, "speed_km_per_s": 6.7, "lifetime_ps": 95, "percent_of_heat": 8.2}, {"branch": 2, "at": "q = (1/11, 0, 1/7)", "equivalent_wavevectors": 6, "frequency_cm-1": 28, "speed_km_per_s": 3.3, "lifetime_ps": 220, "percent_of_heat": 4.3}, {"branch": 3, "at": "q = (0, 0, 1/7)", "equivalent_wavevectors": 2, "frequency_cm-1": 31, "speed_km_per_s": 5.0, "lifetime_ps": 200, "percent_of_heat": 3.7}, {"branch": 3, "at": "q = (0, 1/11, 1/7)", "equivalent_wavevectors": 6, "frequency_cm-1": 50, "speed_km_per_s": 5.9, "lifetime_ps": 59, "percent_of_heat": 3.7}, {"branch": 2, "at": "q = (0, 1/11, 1/7)", "equivalent_wavevectors": 6, "frequency_cm-1": 27, "speed_km_per_s": 3.2, "lifetime_ps": 180, "percent_of_heat": 3.2}, {"branch": 2, "at": "q = (1/11, 0, 0)", "equivalent_wavevectors": 6, "frequency_cm-1": 19, "speed_km_per_s": 3.0, "lifetime_ps": 180, "percent_of_heat": 3.2}, {"branch": 3, "at": "q = (1/11, 0, 1/7)", "equivalent_wavevectors": 6, "frequency_cm-1": 52, "speed_km_per_s": 6.3, "lifetime_ps": 36, "percent_of_heat": 2.5}, {"branch": 1, "at": "q = (1/11, 0, 1/7)", "equivalent_wavevectors": 6, "frequency_cm-1": 23, "speed_km_per_s": 2.8, "lifetime_ps": 150, "percent_of_heat": 2.1}], "heat_capacity_weighted_anharmonic_linewidth_percent_of_frequency": 2.0, "cubic_forces_at_classical_thermal_displacements_percent_of_harmonic": 14, "four_phonon_percent_of_heat_carrying_phonons_scattering": 8, "tunnelling_percent_of_conductivity": 1}, "ground_state": {"method": "r²SCAN", "program": "our DFT code", "energy_above_hull_meV_per_atom": 29, "magnetic_order": "none"}, "notes_on_the_results": {"notes": ["The conductivity would be 8% higher without four-phonon scattering, and 1% lower in the relaxation-time approximation.", "Our own correction for the longest sound waves, which phono3py's mesh samples poorly, gives 14% of the conductivity.", "By the fitted force constants, the lowest optical mode at Γ is 181 cm⁻¹, moving the atoms mostly perpendicular to c, with 100% of its kinetic energy on O; and the lowest mode of the waves that double the cell, at q = (0, 1/2, 1), is 68 cm⁻¹, moving the atoms mostly perpendicular to c, with 61% of its kinetic energy on As and 29% on O. A mode can be low because its atoms are heavy, so these shares needn't show which atom is held most loosely.", "A separate calculation of its harmonic spectrum, by frozen waves, found no imaginary mode at its own wavevectors.", "The remaining notes are on the crystal's structure and ground state.", "An estimate puts this formula's other structure higher. It rests on a stored DFT result in VASP's r²SCAN, shifted by a fit to the scale of our DFT code's r²SCAN. Only the shift depends on a structure that a learned potential relaxed."]}, "run_times": {"this_property": ["Drawing of randomly displaced supercells: 1 s on 4 vCPUs (AMD EPYC).", "Our DFT code, r²SCAN single point, 170 runs: from 5 s (20 atoms, 12 k-points) to 20 s (30 atoms, 12 k-points) on 4 vCPUs (AMD EPYC), summing to 28 min.", "Our DFT code, r²SCAN DFPT permittivity and Born charges with their ground state (5 atoms, 112 k-points, further k-points of its own for the field's response): 8 s on 4 vCPUs (AMD EPYC).", "phono3py and FourPhonon, phonon Boltzmann transport with three-phonon scattering and randomly sampled four-phonon processes, after a fit of force constants to given forces (5 atoms, 2,541 three-phonon q-points): 3.8 min on 16 vCPUs (AMD EPYC).", "Together these used 2.9 vCPU-hours."]}}